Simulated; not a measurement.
{"formula": "Rh5Pt3", "space_group": "P4/mmm", "property": "magnetic moments under pressure", "method": {"name": "r²SCAN, from cells of slightly less and more volume with the shape and atoms relaxed, at 0 K", "program": "dft", "known_error": "In our tests of r²SCAN on three strongly magnetic metals, the net moment's fall with pressure was within 12% of the measured one in two of them, but three times too small in YFe₂, and in 29 crystals whose d ln m/d ln V was 1 or more, another meta-GGA found no magnetic order in half, and typically differed by a factor of two in the rest."}, "notes": ["The values leave out spin–orbit coupling.", "The remaining notes are on the crystal's structure and ground state.", "The magnetic orders were compared without spin–orbit coupling, which is strong on Rh, and can change which is lowest.", "r²SCAN can give a metal moments that are too large, or that the real one lacks, and can choose the wrong order."], "caution": "The crystal's structure or ground state is in some doubt; see the notes after the results.", "structure": {"cell": {"a": 2.721, "c": 15.476}, "sites": [["Rh", "1a", 0, 0, 0], ["Rh", "2g", 0, 0, 0.2541], ["Rh", "2h", 0.5, 0.5, 0.372], ["Pt", "1b", 0, 0, 0.5], ["Pt", "2h", 0.5, 0.5, 0.1266]], "relaxed_in": "r²SCAN", "starting_structure": "a calculated one from the Alexandria database"}, "values": {"log_moment_slope_with_log_volume": 14.0, "hydrostatic_bulk_modulus_GPa": 269}, "ground_state": {"method": "r²SCAN", "program": "dft", "energy_above_hull_meV_per_atom": 4, "magnetic_order": "ferromagnetic", "kind_of_order_is_decided_in_this_method": false}, "notes_on_the_results": {"notes": ["With 2% less and more volume (steps of 0.02 in ln V), and the shape and atoms relaxed, in the same magnetic order, the pressure changes by +5.68 and −5.06 GPa, which is a bulk modulus of 269 GPa. Each 1% of volume changes a by 0.32% and c by 0.37%.", "The integral of the spin density's size, which is 0.20 μB per atom, changes by −25.99% when squeezed and by +30.16% when stretched, so d ln m/d ln V is 14.04. The net moment changes by +0.078 and −0.181 μB per formula unit.", "The remaining notes are on the crystal's structure and ground state.", "The magnetic order is undecided, since the lowest states are too close to rank with confidence.", "Spin–orbit coupling takes the ground state's largest spin moment from 0.74 to 0.50 μB."]}, "run_times": {"this_property": ["r²SCAN relaxation in a fixed cell, 7 runs (8 atoms, 784 k-points, spin-polarised): from 15 s (2 steps) to 29 s (3 steps) on 16 vCPUs (AMD EPYC), summing to 2.5 min."]}}